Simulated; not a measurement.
{"series": "on several surfaces: first W(NtBu)₂(NMe₂)₂ binds at X–H and loses NMe₂ as HNMe₂; and in this step H₂O replaces the grafted group's NMe₂ with OH, releasing HNMe₂", "what_changes": "the surface", "about": "These values are gathered from the members' own records, and the series may have further members that aren't given here. A pair of members is compared in the methods that have both. The methods disagree on it if two put it in opposite orders, each by more than any stated margin, and it's otherwise too close to tell if one is within that margin. Signs are counted likewise. A percentage is null where the mean size is within the margin. Agreement between methods doesn't show that they're right.", "quantities": [{"quantity": "the barrier from the lowest earlier minimum on the surface to the saddle, in eV", "methods_and_checks": ["Plane-wave PAW DFT on slabs in the DFT code, with no zero-point terms. A learned potential proposed the structures, r²SCAN+rVV10 converged them, and any other method is a single point on those. This sort of step missed our check against measurements. Against 4 measured apparent activation energies, of silanes with silica's OH and of water with Al–CH₃, with zero-point terms added, r²SCAN+rVV10 was off by 0.27 eV on average (31% of their mean size), and too low in 2. On the same structures the error was 0.26 eV (30%) in HSE06-D3(BJ), 0.28 eV (33%) in rev-vdW-DF2, 0.48 eV (56%) in RPBE. Of 5 differences over 0.3 eV between those cases, r²SCAN+rVV10 had the right sign in 3, and was off by 0.45 eV (55%) on average. One reference was measured in supercritical CO₂, and one is our slope through two measured rates. No barrier of a metal precursor, or on a nitride, was checked. As a rough test of energies, one molecule's ligand exchanges in r²SCAN+rVV10 released this share of a whole cycle's measured heat, which includes the film's condensation: 72% for Al₂O₃. RPBE has no dispersion term, so can put a state that dispersion binds, as it does a large adsorbed molecule, far too high. The methods' agreement is therefore also counted without it."], "members": [{"member": "amorphous InGaZnO₄ with 6.9 OH per nm²", "note": "It lies at whichever site of one amorphous patch its own search chose, so a difference from another member can be that of their sites.", "r²SCAN+rVV10": 0.98, "HSE06-D3(BJ)": 1.14, "rev-vdW-DF2": 0.93, "RPBE": 0.73, "ωB97M-V": 1.11}, {"member": "hydroxylated monoclinic HfO₂(-111), with 2.3 terminal OH and 2.3 bridging OH per nm²", "note": "Its own record lists a doubt. It counts from the gas bound at another site.", "r²SCAN+rVV10": 2.11, "HSE06-D3(BJ)": 2.15, "rev-vdW-DF2": 1.96, "RPBE": 1.7, "ωB97M-V": 2.18}, {"member": "α-cristobalite SiO₂(101) with 4.9 single silanols per nm²", "r²SCAN+rVV10": 0.52, "HSE06-D3(BJ)": 0.67, "rev-vdW-DF2": 0.57, "RPBE": 0.86, "ωB97M-V": 0.63}], "agreement": {"margin": 0.03, "all methods but RPBE": {"on_each_member's_sign": {"agree": 3, "disagree": 0}, "on_each_pair's_order": {"agree": 3, "disagree": 0}}, "all methods": {"on_each_member's_sign": {"agree": 3, "disagree": 0}, "on_each_pair's_order": {"agree": 2, "disagree": 1}}, "HSE06-D3(BJ) against r²SCAN+rVV10": {"on_each_member's_sign": {"agree": 3, "disagree": 0}, "on_each_pair's_order": {"agree": 3, "disagree": 0}, "mean_difference": 0.117, "mean_absolute_difference_as_percent_of_the_mean_size": 9.7, "mean_absolute_difference_in_changes_between_members_as_percent_of_their_mean_size": 7.5}, "rev-vdW-DF2 against r²SCAN+rVV10": {"on_each_member's_sign": {"agree": 3, "disagree": 0}, "on_each_pair's_order": {"agree": 3, "disagree": 0}, "mean_difference": -0.05, "mean_absolute_difference_as_percent_of_the_mean_size": 6.9, "mean_absolute_difference_in_changes_between_members_as_percent_of_their_mean_size": 12.6}, "ωB97M-V against r²SCAN+rVV10": {"on_each_member's_sign": {"agree": 3, "disagree": 0}, "on_each_pair's_order": {"agree": 3, "disagree": 0}, "mean_difference": 0.103, "mean_absolute_difference_as_percent_of_the_mean_size": 8.6, "mean_absolute_difference_in_changes_between_members_as_percent_of_their_mean_size": 3.8}, "RPBE against r²SCAN+rVV10": {"on_each_member's_sign": {"agree": 3, "disagree": 0}, "on_each_pair's_order": {"agree": 2, "disagree": 1}, "mean_difference": -0.107, "mean_absolute_difference_as_percent_of_the_mean_size": 27.7, "mean_absolute_difference_in_changes_between_members_as_percent_of_their_mean_size": 47.2}}}, {"quantity": "the largest rise on the whole way from the reactants to the products, any desorption included, in eV", "methods_and_checks": ["Plane-wave PAW DFT on slabs in the DFT code, with no zero-point terms. A learned potential proposed the structures, r²SCAN+rVV10 converged them, and any other method is a single point on those. This sort of step missed our check against measurements. Against 4 measured apparent activation energies, of silanes with silica's OH and of water with Al–CH₃, with zero-point terms added, r²SCAN+rVV10 was off by 0.27 eV on average (31% of their mean size), and too low in 2. On the same structures the error was 0.26 eV (30%) in HSE06-D3(BJ), 0.28 eV (33%) in rev-vdW-DF2, 0.48 eV (56%) in RPBE. Of 5 differences over 0.3 eV between those cases, r²SCAN+rVV10 had the right sign in 3, and was off by 0.45 eV (55%) on average. One reference was measured in supercritical CO₂, and one is our slope through two measured rates. No barrier of a metal precursor, or on a nitride, was checked. As a rough test of energies, one molecule's ligand exchanges in r²SCAN+rVV10 released this share of a whole cycle's measured heat, which includes the film's condensation: 72% for Al₂O₃. RPBE has no dispersion term, so can put a state that dispersion binds, as it does a large adsorbed molecule, far too high. The methods' agreement is therefore also counted without it."], "members": [{"member": "amorphous InGaZnO₄ with 6.9 OH per nm²", "note": "It lies at whichever site of one amorphous patch its own search chose, so a difference from another member can be that of their sites.", "r²SCAN+rVV10": 0.98, "HSE06-D3(BJ)": 1.14, "rev-vdW-DF2": 0.93, "RPBE": 0.73, "ωB97M-V": 1.11}, {"member": "hydroxylated monoclinic HfO₂(-111), with 2.3 terminal OH and 2.3 bridging OH per nm²", "note": "Its own record lists a doubt. It counts from the gas bound at another site.", "r²SCAN+rVV10": 2.11, "HSE06-D3(BJ)": 2.15, "rev-vdW-DF2": 1.96, "RPBE": 1.7, "ωB97M-V": 2.18}, {"member": "α-cristobalite SiO₂(101) with 4.9 single silanols per nm²", "r²SCAN+rVV10": 0.92, "HSE06-D3(BJ)": 0.91, "rev-vdW-DF2": 0.86, "RPBE": 0.86, "ωB97M-V": 0.93}], "agreement": {"margin": 0.03, "all methods but RPBE": {"on_each_member's_sign": {"agree": 3, "disagree": 0}, "on_each_pair's_order": {"agree": 3, "disagree": 0}}, "all methods": {"on_each_member's_sign": {"agree": 3, "disagree": 0}, "on_each_pair's_order": {"agree": 2, "disagree": 1}}, "HSE06-D3(BJ) against r²SCAN+rVV10": {"on_each_member's_sign": {"agree": 3, "disagree": 0}, "on_each_pair's_order": {"agree": 3, "disagree": 0}, "mean_difference": 0.0633, "mean_absolute_difference_as_percent_of_the_mean_size": 5.2, "mean_absolute_difference_in_changes_between_members_as_percent_of_their_mean_size": 14.3}, "rev-vdW-DF2 against r²SCAN+rVV10": {"on_each_member's_sign": {"agree": 3, "disagree": 0}, "on_each_pair's_order": {"agree": 3, "disagree": 0}, "mean_difference": -0.0867, "mean_absolute_difference_as_percent_of_the_mean_size": 6.5, "mean_absolute_difference_in_changes_between_members_as_percent_of_their_mean_size": 8.4}, "ωB97M-V against r²SCAN+rVV10": {"on_each_member's_sign": {"agree": 3, "disagree": 0}, "on_each_pair's_order": {"agree": 3, "disagree": 0}, "mean_difference": 0.07, "mean_absolute_difference_as_percent_of_the_mean_size": 5.2, "mean_absolute_difference_in_changes_between_members_as_percent_of_their_mean_size": 10.1}, "RPBE against r²SCAN+rVV10": {"on_each_member's_sign": {"agree": 3, "disagree": 0}, "on_each_pair's_order": {"agree": 2, "disagree": 1}, "mean_difference": -0.24, "mean_absolute_difference_as_percent_of_the_mean_size": 18.0, "mean_absolute_difference_in_changes_between_members_as_percent_of_their_mean_size": 29.4}}}, {"quantity": "the saddle's energy from the gas, in eV", "methods_and_checks": ["Plane-wave PAW DFT on slabs in the DFT code, with no zero-point terms. A learned potential proposed the structures, r²SCAN+rVV10 converged them, and any other method is a single point on those. This sort of step missed our check against measurements. Against 4 measured apparent activation energies, of silanes with silica's OH and of water with Al–CH₃, with zero-point terms added, r²SCAN+rVV10 was off by 0.27 eV on average (31% of their mean size), and too low in 2. On the same structures the error was 0.26 eV (30%) in HSE06-D3(BJ), 0.28 eV (33%) in rev-vdW-DF2, 0.48 eV (56%) in RPBE. Of 5 differences over 0.3 eV between those cases, r²SCAN+rVV10 had the right sign in 3, and was off by 0.45 eV (55%) on average. One reference was measured in supercritical CO₂, and one is our slope through two measured rates. No barrier of a metal precursor, or on a nitride, was checked. As a rough test of energies, one molecule's ligand exchanges in r²SCAN+rVV10 released this share of a whole cycle's measured heat, which includes the film's condensation: 72% for Al₂O₃. RPBE has no dispersion term, so can put a state that dispersion binds, as it does a large adsorbed molecule, far too high. The methods' agreement is therefore also counted without it."], "members": [{"member": "amorphous InGaZnO₄ with 6.9 OH per nm²", "note": "It lies at whichever site of one amorphous patch its own search chose, so a difference from another member can be that of their sites.", "r²SCAN+rVV10": -0.02, "HSE06-D3(BJ)": 0.22, "rev-vdW-DF2": 0.01, "RPBE": 0.43, "ωB97M-V": 0.18}, {"member": "hydroxylated monoclinic HfO₂(-111), with 2.3 terminal OH and 2.3 bridging OH per nm²", "note": "Its own record lists a doubt.", "r²SCAN+rVV10": 0.78, "HSE06-D3(BJ)": 0.93, "rev-vdW-DF2": 0.81, "RPBE": 1.15, "ωB97M-V": 0.88}, {"member": "α-cristobalite SiO₂(101) with 4.9 single silanols per nm²", "r²SCAN+rVV10": -0.24, "HSE06-D3(BJ)": -0.06, "rev-vdW-DF2": -0.13, "RPBE": 0.57, "ωB97M-V": -0.04}], "agreement": {"margin": 0.03, "all methods but RPBE": {"on_each_member's_sign": {"agree": 2, "disagree": 0, "too_close_to_tell": 1}, "on_each_pair's_order": {"agree": 3, "disagree": 0}}, "all methods": {"on_each_member's_sign": {"agree": 1, "disagree": 1, "too_close_to_tell": 1}, "on_each_pair's_order": {"agree": 2, "disagree": 1}}, "HSE06-D3(BJ) against r²SCAN+rVV10": {"on_each_member's_sign": {"agree": 2, "disagree": 0, "too_close_to_tell": 1}, "on_each_pair's_order": {"agree": 3, "disagree": 0}, "mean_difference": 0.19, "mean_absolute_difference_as_percent_of_the_mean_size": 54.8, "mean_absolute_difference_in_changes_between_members_as_percent_of_their_mean_size": 8.8}, "rev-vdW-DF2 against r²SCAN+rVV10": {"on_each_member's_sign": {"agree": 2, "disagree": 0, "too_close_to_tell": 1}, "on_each_pair's_order": {"agree": 3, "disagree": 0}, "mean_difference": 0.0567, "mean_absolute_difference_as_percent_of_the_mean_size": 16.3, "mean_absolute_difference_in_changes_between_members_as_percent_of_their_mean_size": 7.8}, "ωB97M-V against r²SCAN+rVV10": {"on_each_member's_sign": {"agree": 2, "disagree": 0, "too_close_to_tell": 1}, "on_each_pair's_order": {"agree": 3, "disagree": 0}, "mean_difference": 0.167, "mean_absolute_difference_as_percent_of_the_mean_size": 48.1, "mean_absolute_difference_in_changes_between_members_as_percent_of_their_mean_size": 9.8}, "RPBE against r²SCAN+rVV10": {"on_each_member's_sign": {"agree": 1, "disagree": 1, "too_close_to_tell": 1}, "on_each_pair's_order": {"agree": 2, "disagree": 1}, "mean_difference": 0.543, "mean_absolute_difference_as_percent_of_the_mean_size": 156.7, "mean_absolute_difference_in_changes_between_members_as_percent_of_their_mean_size": 43.1}}}, {"quantity": "the adsorption energy, in eV", "methods_and_checks": ["Plane-wave PAW DFT on slabs in the DFT code, with no zero-point terms. A learned potential proposed the structures, r²SCAN+rVV10 converged them, and any other method is a single point on those. This sort of step missed our check against measurements. Against 4 measured apparent activation energies, of silanes with silica's OH and of water with Al–CH₃, with zero-point terms added, r²SCAN+rVV10 was off by 0.27 eV on average (31% of their mean size), and too low in 2. On the same structures the error was 0.26 eV (30%) in HSE06-D3(BJ), 0.28 eV (33%) in rev-vdW-DF2, 0.48 eV (56%) in RPBE. Of 5 differences over 0.3 eV between those cases, r²SCAN+rVV10 had the right sign in 3, and was off by 0.45 eV (55%) on average. One reference was measured in supercritical CO₂, and one is our slope through two measured rates. No barrier of a metal precursor, or on a nitride, was checked. As a rough test of energies, one molecule's ligand exchanges in r²SCAN+rVV10 released this share of a whole cycle's measured heat, which includes the film's condensation: 72% for Al₂O₃. RPBE has no dispersion term, so can put a state that dispersion binds, as it does a large adsorbed molecule, far too high. The methods' agreement is therefore also counted without it."], "members": [{"member": "amorphous InGaZnO₄ with 6.9 OH per nm²", "note": "It lies at whichever site of one amorphous patch its own search chose, so a difference from another member can be that of their sites.", "r²SCAN+rVV10": -0.99, "HSE06-D3(BJ)": -0.92, "rev-vdW-DF2": -0.91, "RPBE": -0.3, "ωB97M-V": -0.93}, {"member": "hydroxylated monoclinic HfO₂(-111), with 2.3 terminal OH and 2.3 bridging OH per nm²", "note": "Its own record lists a doubt.", "r²SCAN+rVV10": -1.32, "HSE06-D3(BJ)": -1.22, "rev-vdW-DF2": -1.15, "RPBE": -0.55, "ωB97M-V": -1.31}, {"member": "α-cristobalite SiO₂(101) with 4.9 single silanols per nm²", "r²SCAN+rVV10": -0.76, "HSE06-D3(BJ)": -0.73, "rev-vdW-DF2": -0.7, "RPBE": -0.29, "ωB97M-V": -0.67}], "agreement": {"margin": 0.03, "all methods but RPBE": {"on_each_member's_sign": {"agree": 3, "disagree": 0}, "on_each_pair's_order": {"agree": 3, "disagree": 0}}, "all methods": {"on_each_member's_sign": {"agree": 3, "disagree": 0}, "on_each_pair's_order": {"agree": 2, "disagree": 0, "too_close_to_tell": 1}}, "HSE06-D3(BJ) against r²SCAN+rVV10": {"on_each_member's_sign": {"agree": 3, "disagree": 0}, "on_each_pair's_order": {"agree": 3, "disagree": 0}, "mean_difference": 0.0667, "mean_absolute_difference_as_percent_of_the_mean_size": 6.5, "mean_absolute_difference_in_changes_between_members_as_percent_of_their_mean_size": 12.5}, "rev-vdW-DF2 against r²SCAN+rVV10": {"on_each_member's_sign": {"agree": 3, "disagree": 0}, "on_each_pair's_order": {"agree": 3, "disagree": 0}, "mean_difference": 0.103, "mean_absolute_difference_as_percent_of_the_mean_size": 10.1, "mean_absolute_difference_in_changes_between_members_as_percent_of_their_mean_size": 19.6}, "ωB97M-V against r²SCAN+rVV10": {"on_each_member's_sign": {"agree": 3, "disagree": 0}, "on_each_pair's_order": {"agree": 3, "disagree": 0}, "mean_difference": 0.0533, "mean_absolute_difference_as_percent_of_the_mean_size": 5.2, "mean_absolute_difference_in_changes_between_members_as_percent_of_their_mean_size": 14.3}, "RPBE against r²SCAN+rVV10": {"on_each_member's_sign": {"agree": 3, "disagree": 0}, "on_each_pair's_order": {"agree": 2, "disagree": 0, "too_close_to_tell": 1}, "mean_difference": 0.643, "mean_absolute_difference_as_percent_of_the_mean_size": 62.9, "mean_absolute_difference_in_changes_between_members_as_percent_of_their_mean_size": 53.6}}}, {"quantity": "the reaction energy, in eV", "methods_and_checks": ["Plane-wave PAW DFT on slabs in the DFT code, with no zero-point terms. A learned potential proposed the structures, r²SCAN+rVV10 converged them, and any other method is a single point on those. This sort of step missed our check against measurements. Against 4 measured apparent activation energies, of silanes with silica's OH and of water with Al–CH₃, with zero-point terms added, r²SCAN+rVV10 was off by 0.27 eV on average (31% of their mean size), and too low in 2. On the same structures the error was 0.26 eV (30%) in HSE06-D3(BJ), 0.28 eV (33%) in rev-vdW-DF2, 0.48 eV (56%) in RPBE. Of 5 differences over 0.3 eV between those cases, r²SCAN+rVV10 had the right sign in 3, and was off by 0.45 eV (55%) on average. One reference was measured in supercritical CO₂, and one is our slope through two measured rates. No barrier of a metal precursor, or on a nitride, was checked. As a rough test of energies, one molecule's ligand exchanges in r²SCAN+rVV10 released this share of a whole cycle's measured heat, which includes the film's condensation: 72% for Al₂O₃. RPBE has no dispersion term, so can put a state that dispersion binds, as it does a large adsorbed molecule, far too high. The methods' agreement is therefore also counted without it."], "members": [{"member": "amorphous InGaZnO₄ with 6.9 OH per nm²", "note": "It lies at whichever site of one amorphous patch its own search chose, so a difference from another member can be that of their sites.", "r²SCAN+rVV10": -0.58, "HSE06-D3(BJ)": -0.54, "rev-vdW-DF2": -0.55, "RPBE": -0.9, "ωB97M-V": -0.51}, {"member": "hydroxylated monoclinic HfO₂(-111), with 2.3 terminal OH and 2.3 bridging OH per nm²", "note": "Its own record lists a doubt.", "r²SCAN+rVV10": -0.53, "HSE06-D3(BJ)": -0.4, "rev-vdW-DF2": -0.5, "RPBE": -1.29, "ωB97M-V": -0.49}, {"member": "α-cristobalite SiO₂(101) with 4.9 single silanols per nm²", "r²SCAN+rVV10": -0.03, "HSE06-D3(BJ)": 0.02, "rev-vdW-DF2": 0.02, "RPBE": -0.41, "ωB97M-V": -0.03}], "agreement": {"margin": 0.03, "all methods but RPBE": {"on_each_member's_sign": {"agree": 2, "disagree": 0, "too_close_to_tell": 1}, "on_each_pair's_order": {"agree": 2, "disagree": 0, "too_close_to_tell": 1}}, "all methods": {"on_each_member's_sign": {"agree": 2, "disagree": 0, "too_close_to_tell": 1}, "on_each_pair's_order": {"agree": 2, "disagree": 1}}, "HSE06-D3(BJ) against r²SCAN+rVV10": {"on_each_member's_sign": {"agree": 2, "disagree": 0, "too_close_to_tell": 1}, "on_each_pair's_order": {"agree": 3, "disagree": 0}, "mean_difference": 0.0733, "mean_absolute_difference_as_percent_of_the_mean_size": 19.3, "mean_absolute_difference_in_changes_between_members_as_percent_of_their_mean_size": 16.4}, "rev-vdW-DF2 against r²SCAN+rVV10": {"on_each_member's_sign": {"agree": 2, "disagree": 0, "too_close_to_tell": 1}, "on_each_pair's_order": {"agree": 3, "disagree": 0}, "mean_difference": 0.0367, "mean_absolute_difference_as_percent_of_the_mean_size": 9.6, "mean_absolute_difference_in_changes_between_members_as_percent_of_their_mean_size": 3.6}, "ωB97M-V against r²SCAN+rVV10": {"on_each_member's_sign": {"agree": 2, "disagree": 0, "too_close_to_tell": 1}, "on_each_pair's_order": {"agree": 2, "disagree": 0, "too_close_to_tell": 1}, "mean_difference": 0.0367, "mean_absolute_difference_as_percent_of_the_mean_size": 9.6, "mean_absolute_difference_in_changes_between_members_as_percent_of_their_mean_size": 12.7}, "RPBE against r²SCAN+rVV10": {"on_each_member's_sign": {"agree": 2, "disagree": 0, "too_close_to_tell": 1}, "on_each_pair's_order": {"agree": 2, "disagree": 1}, "mean_difference": -0.487, "mean_absolute_difference_as_percent_of_the_mean_size": 128.1, "mean_absolute_difference_in_changes_between_members_as_percent_of_their_mean_size": 80.0}}}]}